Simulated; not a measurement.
{"formula": "Fe2GeO4", "space_group": "I4_1/a", "property": "a calculation that gave no result", "of": {"calculation": "a search for hops corrected by DFT", "settings": {"ion": "O", "by": "interstitial", "directions": 1}}, "method": {"name": "a search for hops corrected by DFT, for the crystal as relaxed in r²SCAN+U (U = 2.5 eV on Fe)", "program": "UPET 0.3.1, and the DFT code"}, "notes": ["The remaining notes are on the crystal's structure and ground state.", "In our tests on oxides, the gap in r²SCAN with a U missed measured ones by 0.5 eV on average, and was about as often too wide as too narrow.", "r²SCAN+U can choose the wrong magnetic order, or give one to a crystal that really has none.", "With a U, an order of the d orbitals can distort a crystal far more than it really does."], "caution": "The crystal's structure or ground state is in some doubt; see the notes after the results.", "structure": {"origin_choice": 2, "cell": {"a": 5.953, "c": 8.469}, "sites": [["Fe", "8c", 0, 0, 0], ["Ge", "4b", 0, 0.25, 0.625], ["O", "16f", 0.0054, 0.0062, 0.7463]], "relaxed_in": "r²SCAN+U (U = 2.5 eV on Fe)", "starting_structure": "a measured one from the Crystallography Open Database"}, "ground_state": {"method": "r²SCAN+U", "program": "dft", "energy_above_hull_meV_per_atom": 0, "magnetic_order": "antiferromagnetic"}, "notes_on_the_results": {"notes": ["No barrier is given for interstitial O, since DFT didn't settle the saddle in 10 steps from the learned potential's structure. The search ran in the learned potential PET-OMat, in a supercell of 56 atoms that repeats every 8.4 Å, with the crystal's lattice held. The interstitial is made by adding O²⁻, against a uniform background charge. O has covalent bonds here, so a real interstitial may take a lower charge. As the potential relaxes it in this supercell, without DFT, the interstitial can rest in several forms. Form A is a pair of O atoms 2.33 Å apart that share one O site. Form B, which is 0.02 eV higher, is a pair of O atoms 2.33 Å apart that share one O site. Form C, which is 0.06 eV higher, is at (0.02, 0.42, 0.42), with 2 Ge at 1.85 to 1.89 Å, 2 Fe at 2.15 to 2.21 Å and 3 O at 2.19 to 2.34 Å. Form D, which is 0.07 eV higher, is at (0.17, 0.26, 0.82), with 2 Ge at 1.85 Å, 2 Fe at 2.17 to 2.20 Å and 3 O at 2.14 to 2.29 Å. Form E, which is 0.11 eV higher, is at (0.17, 0.77, 0.17), with 2 Ge at 1.86 to 1.90 Å, 2 Fe at 2.11 to 2.18 Å and 3 O at 2.18 to 2.32 Å. Form F, which is 0.14 eV higher, is at (0.39, 0.04, 0.05), with 2 Ge at 1.84 to 1.90 Å, 2 Fe at 2.12 to 2.18 Å and 3 O at 2.16 to 2.31 Å. Form G is 0.47 eV higher and H is 0.47 eV higher. In r²SCAN+U, form B is the lowest, and form A is 0.02 eV higher, form C is 0.03 eV higher, form E is 0.05 eV higher, form D is 0.07 eV higher and form F is 0.07 eV higher. Energies are counted from the interstitial's lowest form, and the potential's values, in the same supercell, are in brackets. Those values, all of the potential's other figures below and the lengths of the hops come from structures that the potential relaxed and DFT didn't. The potential's figures are counted from its own lowest form, which it puts 0.02 eV below the one that is lowest in r²SCAN+U. The interstitial's hops calculated in r²SCAN+U are one from form B to form C, in which 2 atoms move together, by 1.43 and 1.24 Å, with its saddle at 0.13 eV (0.14); one from form C to form D, of 2.79 Å, at 0.18 eV (0.16); one from form B to form A, in which 3 atoms move, but not in step, by 2.31, 1.30 and 1.27 Å, at 0.20 eV (0.14); one from form A to form D, in which 2 atoms move together, by 1.27 and 1.08 Å, at 0.87 eV (0.13). DFT's steps broke off before they had settled the saddle at 0.87 eV, the saddle at 0.18 eV and the saddle at 0.20 eV, so each of those energies is only the last step's, and is no result. The potential's own energies, on structures that it relaxed and DFT didn't, give 0.16 eV in this supercell. DFT has no energy for the saddle that limits the path, so none of its figures counts as a value. In the supercell the potential has 0.14 eV for the saddle that limits its own easiest path, and on the same structures, with no atom moved, a second potential, MACE-MPA-0, has 0.11 eV.", "The remaining notes are on the crystal's structure and ground state.", "The crystal's structure is within 0.1 Å of space group Fd-3m.", "The crystal's relaxation began in space group Fd-3m with 14 atoms in the primitive cell, and didn't keep that symmetry.", "Learned potentials relaxed some other structures of this formula and put them higher, and DFT didn't calculate them, so one may still be lower.", "The lowest calculated mixture of competing phases rests on the fitted energy of Fe, with which that metal's compounds are usually off by 0.1 eV for each of its atoms, and seldom by over 0.3. Alloys and other metal-rich compounds of Fe are left out in r²SCAN+U, and one of them might lower the mixture."]}, "run_times": {"this_calculation": ["The learned potential PET-OMat, relaxations and nudged elastic bands for an interstitial's hops, then single points of the smaller cell in MACE-MPA-0 (57 atoms, at least 21 paths, minima and saddles relaxed again with 281 atoms): 4.1 h on 16 vCPUs (AMD EPYC).", "The learned potential PET-OMat, finite-difference Hessian to precondition DFT's steps, 10 runs (57 atoms): 48 to 55 s each on 4 vCPUs (AMD EPYC), summing to 8.7 min.", "r²SCAN+U single point, 53 runs (57 atoms, 1 k-point, spin-polarised, charged cell): 31 s to 2.7 min each on 4 vCPUs (AMD EPYC), summing to 63 min.", "Together these used 71 vCPU-hours."]}}